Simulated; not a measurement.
{"formula": "MoZnAl2", "space_group": "I-4m2", "property": "relaxed structure and formation energy", "method": {"name": "r²SCAN", "program": "dft", "known_error": "On alloys and other crystals with few anions or none in our tests, it missed measured formation enthalpies by 0.05 eV per atom and volumes by 1.5% on average. Its competing phases and elements may have used any of our builds. Put on one zero, their energies agreed within 0.13 meV per atom in nine of ten, but about one magnetic run in fifty ended in another state."}, "notes": ["A learned potential took the relaxation's first steps, and DFT finished it. No distortion of lower symmetry was looked for, except any that an order of spins or orbitals brings, so the crystal may be unstable against one.", "The hull is built from a list of measured and predicted phases of these elements, in the same method. Most of those were relaxed by a learned potential and then loosely by DFT, which in a few left the potential's cell as it was.", "In our tests the cohesive energies of 22 transition metals missed by 0.4 eV per atom on average, and a compound carries its elements' errors in proportion.", "A label such as Al1 counts that element's sites, in the structure's order.", "The formation energy is relative to bcc Mo, hcp Zn and fcc Al."], "caution": "Some of these results are doubtful; see the notes after them.", "structure": {"cell": {"a": 3.69, "c": 8.511}, "sites": [["Mo", "2a", 0, 0, 0], ["Zn", "2c", 0, 0.5, 0.25], ["Al", "2b", 0, 0, 0.5], ["Al", "2d", 0, 0.5, 0.75]], "relaxed_in": "r²SCAN", "before_relaxation": {"source": "a calculated one from the Alexandria database", "space_group": "I-4m2", "cell": {"a": 3.714, "c": 8.59}, "sites": [["Mo", "2a", 0, 0, 0], ["Zn", "2c", 0, 0.5, 0.25], ["Al", "2b", 0, 0, 0.5], ["Al", "2d", 0, 0.5, 0.75]]}}, "values": {"formation_energy_eV_per_atom": -0.298, "energy_above_hull_meV_per_atom": 0, "cohesive_energy_eV_per_atom": 3.87, "band_gap_eV": 0.0, "states_at_fermi_level_per_eV_per_atom": 0.06, "unenhanced_sommerfeld_coefficient_mJ_per_K2_per_mol_of_atoms": 0.13, "density_g_per_cm3": 6.17, "volume_Å3_per_atom": 14.48, "magnetic_order": "none", "dimensions_of_bonding": 3, "is_polar": false, "nearest_neighbours_Å": {"Mo–Al": 2.61, "Zn–Al": 2.61}, "neighbours": {"Mo": "8 Al (4 at 2.61 and 4 at 2.82 Å) and 4 Zn at 2.82 Å [cuboctahedron]", "Zn": "8 Al (4 at 2.61 and 4 at 2.82 Å) and 4 Mo at 2.82 Å [cuboctahedron]", "Al1": "4 Mo at 2.61 Å, 4 Zn at 2.82 Å and 4 Al at 2.82 Å [cuboctahedron]", "Al2": "4 Zn at 2.61 Å, 4 Mo at 2.82 Å and 4 Al at 2.82 Å [cuboctahedron]"}, "shortest_distances_of_other_pairs_Å": {"Mo–Mo": 3.69, "Zn–Zn": 3.69}, "lowest_mixture_of_other_formulas": [{"formula": "Mo3Al8", "space_group": "C2/m", "share_of_atoms": 0.617, "formation_energy_eV_per_atom": -0.372, "structure_is_from": "the Materials Project"}, {"formula": "Mo3Zn7Al2", "space_group": "I4/mmm", "share_of_atoms": 0.252, "formation_energy_eV_per_atom": -0.155, "structure_is_from": "our own calculations"}, {"formula": "Mo2Zn11Al", "space_group": "Amm2", "share_of_atoms": 0.131, "formation_energy_eV_per_atom": -0.101, "structure_is_from": "our own calculations"}], "energy_above_that_mixture_meV_per_atom": -16}, "notes_on_the_results": {"notes": ["The states at the Fermi level are averaged over about 0.1 eV. Its bands overlap so little that this average may be what gives it most of them, so they and the Sommerfeld coefficient are only rough.", "Another structure of this formula, one from Alexandria in space group I4/mmm, lies 4 meV per atom below the crystal, which counts as a tie, and has nearly the same volume.", "No lower state came from starting with parallel spins.", "It has no gap, as the valence and conduction bands overlap, by at least 0.11 eV.", "Its bands, in r²SCAN, touch or overlap only slightly, and that functional can close a real gap."]}, "run_times": {"relaxation_and_ground_state": ["The learned potential PET-MAD, first guess at the structure, which DFT may not use (4 atoms): 11 s on 4 vCPUs (Intel Xeon).", "r²SCAN single point, 4 runs (4 atoms): from 5 s (512 k-points, light settings) to 9 s (512 k-points, spin-polarised, light settings) on 4 vCPUs (Intel Xeon), summing to 30 s.", "r²SCAN relaxation (4 atoms, 600 k-points, 4 steps): 11 s on 4 vCPUs (Intel Xeon).", "r²SCAN relaxation (4 atoms, 3,888 k-points, 5 steps): 18 s on 16 vCPUs (Intel Xeon).", "r²SCAN single point with band energies, 3 runs (4 atoms, 864 k-points): from 8 s (bands at 17 k-points) to 16 s (bands at 336 k-points) on 4 vCPUs (Intel Xeon), summing to 32 s.", "r²SCAN single point with band energies (4 atoms, 864 k-points, bands at 992 k-points): 13 s on 16 vCPUs (Intel Xeon).", "Together these used 14 vCPU-minutes."]}}